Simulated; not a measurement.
{"material": "amorphous SiO₂/largely crystalline HfO₂ with an oxide layer of 50% Mg and 50% U", "family": "dipole layers between amorphous silica and largely crystalline hafnia", "design": {"dopant": "U", "codopant": "Mg", "share": 50}, "added_cations_1e14_per_cm2": {"Mg": 3.63, "U": 3.63}, "method": "Learned potentials made this structure. NEP89 quenched the two films, and PET-MAD relaxed them, and then, with every mass set to 25 u, melted the middle of the stack at 5000 K, held it at 3200 K for 4.5 ps, cooled it to 1400 K in 9 ps and then to 100 K, and relaxed it. r²SCAN at 500 eV (PAW, Γ point, dipole correction) then relaxed it for up to 12 steps, towards 0.12 eV/Å. Atoms tagged 0 stayed where the potentials put them, and those tagged 2 moved as one body. The undoped stacks' and crystalline oxides' values were calculated beforehand in the DFT code, with the same PAW files. A threshold shift is the vacuum step of a blank, which is the same stack with a layer of HfO₂, less this stack's.", "check_against_measurements": "This method missed its check: for six elements, differences between mean shifts were 0.32 V off, where 0.25 was allowed and predicting no change gives 0.44. That supports a large change's direction, and not its size. The other quantities are unchecked. No measured shift was compared for U.", "limits": "There is no silicon channel, gate metal or fixed charge, and the layer was put at the interface by hand. The potentials have no explicit long-range electrostatics. PET-MAD's energies favour large dipoles more than r²SCAN's do, so it probably exaggerates differences between layers. The slab's free faces can set its gap. The melt's height is fixed by an assumed volume for each oxide, which the added thickness mostly repeats.", "note": "This is one small glass. Its step scatters from glass to glass by 0.6 to 1.2 V, depending on the layer, so only the mean of many is a prediction. A state's shares are as the DFT code divides it among the atoms, and another division would give other shares.", "zero_of_the_shifts": "The blank only adds HfO₂ to HfO₂, which should shift nothing, yet its vacuum step lies 0.26 ± 0.05 V from that of the stack with no layer, for an unknown cause. So the zero of these shifts is unsure by about that much, and those from the blank were mostly more negative than the measured ones.", "threshold_shift_of_all_cells_V": {"mean": -0.366, "standard_error": 0.068, "cells": 126, "mean_from_the_stack_with_no_layer": -0.092}, "r2SCAN": {"vacuum_step_hafnia_less_silica_eV": -1.132, "slab_gap_eV": 1.44, "highest_filled_state_shares": {"O": 0.95, "Si": 0.0, "Hf": 0.05, "Mg": 0.0, "U": 0.0}, "lowest_empty_state_shares": {"O": 0.1, "Si": 0.0, "Hf": 0.0, "Mg": 0.0, "U": 0.89}, "threshold_shift_V": -0.729, "largest_force_left_eV_per_angstrom": 0.065, "dopants": {"Mg": {"effective_coordination_number": 4.3, "oxygen_bond_angstrom": 2.025, "share_of_its_oxygens_on_Si": 0.62, "share_of_its_oxygens_on_Hf": 0.5}, "U": {"effective_coordination_number": 4.82, "oxygen_bond_angstrom": 2.027, "share_of_its_oxygens_on_Si": 0.35, "share_of_its_oxygens_on_Hf": 0.55}}, "Si_O_Si_bridges": 39, "oxygens_on_one_Si": 18, "O_O_bonds": 0}, "structure_from_the_learned_potentials": {"cell_angstrom": [10.5, 10.5, 29.0], "elements": "O O O O Si O Si O O O O O Si O O Si Si Si O Si Si O O O Si O Si O O Si O O O Si O O O O O Si Si O O Si O O O O O Si Si O O O O O O Si Si O Si O O O Si Si O O Si O O Si O Hf Hf O O O O O O O O O O O O Hf O O Hf Hf O O O Hf Hf O O Hf O Hf Hf O Hf Hf Hf Hf O O Hf O Hf O O O O O O O O O O Hf O O O O Hf Hf Hf Hf O O O O Hf O Hf O O Hf O O O O O Mg U O O O U O O O O U O O O Mg O O Mg O U Mg", "tags": "010011110010000101000110111100010010000011101100100010111111000110101101212112222211122112221222111211121121112222121111211121222112122222212111111111111111111111111111", "positions_angstrom": [[7.958, 3.794, 7.466], [7.509, 0.462, 9.759], [5.118, 6.359, 5.166], [9.864, 5.05, 5.915], [2.874, 9.7, 9.41], [0.78, 2.864, 9.571], [3.256, 4.496, 10.844], [6.293, 8.342, 9.691], [9.252, 0.925, 7.617], [0.346, 1.408, 5.484], [4.812, 4.365, 11.239], [6.62, 9.999, 7.48], [1.799, 3.466, 8.428], [5.679, 4.941, 7.254], [5.818, 0.955, 5.307], [4.379, 0.28, 14.632], [1.825, 1.175, 6.162], [10.063, 9.005, 14.69], [1.164, 7.209, 6.373], [4.845, 2.131, 5.857], [5.746, 4.946, 5.622], [6.558, 3.658, 9.515], [8.906, 10.037, 15.205], [1.703, 10.051, 6.167], [7.96, 3.901, 13.507], [7.97, 0.716, 12.347], [6.099, 8.373, 11.296], [7.45, 7.975, 12.052], [5.318, 7.782, 7.495], [0.31, 5.913, 6.947], [3.46, 8.271, 5.821], [2.548, 3.669, 12.053], [8.858, 8.914, 8.646], [5.643, 9.071, 8.429], [2.943, 8.736, 10.712], [2.117, 8.838, 8.246], [7.311, 4.863, 5.157], [4.976, 3.59, 5.105], [1.847, 2.175, 7.45], [2.095, 8.552, 6.647], [9.32, 7.467, 9.224], [6.844, 1.726, 16.668], [10.101, 0.406, 9.955], [9.296, 1.217, 5.988], [9.613, 7.868, 13.578], [3.088, 3.918, 9.319], [4.357, 10.012, 8.747], [9.771, 6.56, 7.972], [8.33, 6.439, 10.073], [6.4, 3.652, 7.938], [5.002, 7.804, 5.895], [8.697, 2.614, 5.412], [10.294, 7.747, 10.528], [8.28, 0.032, 5.438], [0.644, 1.741, 11.923], [5.723, 1.837, 11.198], [2.811, 6.057, 10.906], [8.873, 0.049, 8.962], [6.836, 0.613, 11.278], [3.677, 0.464, 13.182], [6.719, 10.214, 5.842], [3.318, 1.574, 5.584], [5.481, 2.404, 7.368], [0.192, 5.175, 12.303], [0.809, 1.421, 10.358], [8.514, 4.124, 5.969], [2.165, 0.575, 9.89], [6.064, 8.851, 5.218], [6.066, 3.395, 11.008], [5.786, 9.906, 11.612], [1.253, 4.799, 7.679], [3.316, 7.439, 11.603], [6.305, 2.537, 22.071], [9.332, 2.451, 19.636], [7.77, 2.535, 23.464], [0.181, 8.028, 15.827], [2.544, 0.935, 19.587], [1.052, 6.038, 22.074], [1.052, 9.542, 22.071], [1.055, 2.54, 22.08], [9.028, 9.55, 21.873], [3.816, 7.791, 23.83], [3.275, 9.84, 15.415], [9.917, 4.336, 20.132], [10.262, 0.749, 20.227], [6.622, 4.283, 23.893], [3.779, 9.552, 21.874], [5.551, 3.232, 15.984], [5.094, 4.124, 20.198], [3.814, 4.289, 23.84], [5.192, 7.786, 22.364], [7.774, 6.034, 23.462], [5.228, 8.289, 20.232], [1.377, 7.79, 23.883], [9.03, 2.538, 21.881], [5.186, 0.788, 22.363], [6.058, 1.205, 18.496], [4.635, 2.625, 18.018], [2.273, 4.203, 19.936], [10.436, 0.79, 22.366], [1.714, 2.56, 14.412], [4.785, 8.655, 16.276], [8.676, 0.576, 16.872], [6.627, 7.785, 23.889], [3.652, 9.753, 19.734], [0.097, 9.386, 19.406], [7.775, 9.539, 23.46], [3.493, 2.664, 19.806], [5.022, 0.888, 20.248], [10.23, 10.163, 17.703], [2.524, 6.038, 23.46], [6.302, 9.537, 22.074], [2.523, 2.539, 23.468], [9.062, 4.289, 23.837], [4.499, 4.218, 14.134], [1.37, 0.787, 23.892], [9.296, 5.746, 17.555], [1.91, 5.378, 14.86], [6.022, 7.407, 17.453], [6.868, 4.303, 17.592], [9.061, 0.787, 23.838], [0.493, 10.009, 13.826], [8.812, 8.259, 19.23], [9.163, 6.188, 19.503], [6.619, 0.788, 23.889], [4.534, 4.904, 16.614], [3.812, 0.79, 23.836], [1.374, 4.291, 23.895], [10.439, 7.79, 22.361], [6.778, 8.382, 18.986], [0.453, 6.138, 16.345], [10.438, 4.287, 22.369], [9.386, 2.399, 17.581], [9.029, 6.04, 21.877], [9.066, 7.791, 23.83], [3.782, 6.035, 21.877], [2.523, 9.542, 23.458], [3.779, 2.542, 21.882], [5.186, 4.284, 22.368], [0.253, 7.328, 20.256], [6.303, 6.033, 22.078], [2.089, 6.169, 19.835], [7.429, 10.159, 18.159], [7.155, 3.701, 12.133], [7.242, 3.75, 14.954], [2.782, 7.637, 13.112], [4.849, 9.831, 18.045], [9.716, 0.903, 12.981], [9.091, 6.779, 11.989], [4.936, 7.342, 11.715], [7.457, 2.099, 19.533], [9.245, 2.897, 13.51], [0.765, 3.816, 13.489], [3.211, 7.342, 16.135], [5.709, 9.952, 15.05], [3.946, 6.34, 19.016], [8.302, 5.493, 13.364], [5.502, 5.338, 18.495], [2.064, 8.657, 19.332], [7.157, 6.336, 19.546], [4.489, 1.839, 15.083], [8.666, 4.049, 16.577], [1.362, 6.023, 18.07], [10.144, 4.572, 15.343], [3.574, 2.474, 13.319], [5.376, 7.149, 14.837], [3.821, 6.026, 14.768], [2.333, 9.537, 13.613]]}, "structure_after_r2SCAN": {"cell_angstrom": [10.5, 10.5, 29.0], "elements": "O O O O Si O Si O O O O O Si O O Si Si Si O Si Si O O O Si O Si O O Si O O O Si O O O O O Si Si O O Si O O O O O Si Si O O O O O O Si Si O Si O O O Si Si O O Si O O Si O Hf Hf O O O O O O O O O O O O Hf O O Hf Hf O O O Hf Hf O O Hf O Hf Hf O Hf Hf Hf Hf O O Hf O Hf O O O O O O O O O O Hf O O O O Hf Hf Hf Hf O O O O Hf O Hf O O Hf O O O O O Mg U O O O U O O O O U O O O Mg O O Mg O U Mg", "tags": "010011110010000101000110111100010010000011101100100010111111000110101101212112222211122112221222111211121121112222121111211121222112122222212111111111111111111111111111", "positions_angstrom": [[7.958, 3.794, 7.466], [7.543, 0.502, 9.776], [5.118, 6.359, 5.166], [9.864, 5.05, 5.915], [2.882, 9.699, 9.4], [0.784, 2.868, 9.568], [3.349, 4.515, 10.792], [6.328, 8.373, 9.689], [9.252, 0.925, 7.617], [0.346, 1.408, 5.484], [4.913, 4.437, 11.178], [6.62, 9.999, 7.48], [1.799, 3.466, 8.428], [5.679, 4.941, 7.254], [5.818, 0.955, 5.307], [4.539, 0.262, 14.598], [1.825, 1.175, 6.162], [10.228, 9.003, 14.608], [1.164, 7.209, 6.373], [4.845, 2.131, 5.857], [5.746, 4.946, 5.622], [6.607, 3.602, 9.505], [9.073, 10.019, 15.141], [1.703, 10.051, 6.167], [8.109, 3.94, 13.47], [8.076, 0.751, 12.362], [6.164, 8.394, 11.296], [7.497, 7.923, 12.059], [5.318, 7.782, 7.495], [0.31, 5.913, 6.947], [3.46, 8.271, 5.821], [2.692, 3.666, 12.018], [8.858, 8.914, 8.646], [5.643, 9.071, 8.429], [2.961, 8.745, 10.707], [2.117, 8.838, 8.246], [7.311, 4.863, 5.157], [4.976, 3.59, 5.105], [1.847, 2.175, 7.45], [2.095, 8.552, 6.647], [9.323, 7.474, 9.203], [7.102, 1.731, 16.589], [10.132, 0.398, 9.952], [9.296, 1.217, 5.988], [9.758, 7.973, 13.399], [3.116, 3.908, 9.293], [4.357, 10.012, 8.747], [9.771, 6.56, 7.972], [8.337, 6.446, 10.059], [6.4, 3.652, 7.938], [5.002, 7.804, 5.895], [8.697, 2.614, 5.412], [10.321, 7.736, 10.502], [8.28, 0.032, 5.438], [0.743, 1.738, 11.907], [5.835, 1.914, 11.35], [2.882, 6.066, 10.86], [8.891, 0.057, 8.964], [6.926, 0.652, 11.315], [3.814, 0.442, 13.161], [6.719, 10.214, 5.842], [3.318, 1.574, 5.584], [5.481, 2.404, 7.368], [0.308, 5.182, 12.24], [0.842, 1.418, 10.339], [8.514, 4.124, 5.969], [2.189, 0.585, 9.854], [6.064, 8.851, 5.218], [6.171, 3.457, 11.023], [5.891, 9.931, 11.629], [1.253, 4.799, 7.679], [3.369, 7.445, 11.574], [6.591, 2.571, 21.98], [9.614, 2.476, 19.565], [8.056, 2.569, 23.373], [0.343, 7.952, 15.671], [2.816, 0.953, 19.491], [1.338, 6.072, 21.984], [1.338, 9.576, 21.98], [1.341, 2.575, 21.99], [9.314, 9.585, 21.782], [4.102, 7.825, 23.739], [3.458, 9.823, 15.407], [10.196, 4.366, 20.037], [10.537, 0.778, 20.126], [6.908, 4.317, 23.802], [4.065, 9.586, 21.784], [5.746, 3.201, 15.938], [5.374, 4.176, 20.095], [4.1, 4.323, 23.75], [5.478, 7.82, 22.274], [8.061, 6.068, 23.372], [5.509, 8.295, 20.146], [1.663, 7.824, 23.792], [9.316, 2.572, 21.791], [5.472, 0.822, 22.272], [6.338, 1.212, 18.422], [4.904, 2.645, 17.935], [2.552, 4.214, 19.846], [10.722, 0.825, 22.275], [1.861, 2.546, 14.344], [4.997, 8.63, 16.208], [8.947, 0.58, 16.814], [6.914, 7.82, 23.798], [3.928, 9.773, 19.659], [0.359, 9.4, 19.339], [8.061, 9.573, 23.369], [3.76, 2.663, 19.725], [5.291, 0.923, 20.155], [10.481, 10.123, 17.614], [2.81, 6.072, 23.369], [6.588, 9.571, 21.984], [2.809, 2.573, 23.378], [9.348, 4.324, 23.746], [4.705, 4.176, 14.075], [1.656, 0.822, 23.801], [9.544, 5.738, 17.481], [2.108, 5.337, 14.78], [6.257, 7.404, 17.374], [7.086, 4.311, 17.502], [9.348, 0.821, 23.747], [0.672, 10.03, 13.797], [9.066, 8.274, 19.171], [9.43, 6.211, 19.441], [6.905, 0.822, 23.798], [4.752, 4.921, 16.522], [4.098, 0.825, 23.746], [1.66, 4.326, 23.804], [10.726, 7.824, 22.27], [7.041, 8.392, 18.895], [0.685, 6.103, 16.289], [10.724, 4.321, 22.278], [9.668, 2.398, 17.506], [9.315, 6.074, 21.786], [9.352, 7.826, 23.74], [4.068, 6.069, 21.786], [2.809, 9.576, 23.368], [4.065, 2.577, 21.792], [5.473, 4.318, 22.277], [0.527, 7.35, 20.164], [6.589, 6.068, 21.987], [2.356, 6.178, 19.771], [7.702, 10.171, 18.088], [7.312, 3.885, 12.066], [7.41, 3.751, 14.901], [2.858, 7.613, 13.091], [5.128, 9.817, 17.963], [9.835, 0.889, 12.976], [9.163, 6.744, 11.956], [4.988, 7.373, 11.694], [7.741, 2.119, 19.432], [9.38, 2.927, 13.426], [0.915, 3.816, 13.433], [3.412, 7.299, 16.034], [5.878, 9.924, 14.965], [4.187, 6.377, 18.915], [8.484, 5.546, 13.447], [5.744, 5.368, 18.414], [2.338, 8.688, 19.258], [7.416, 6.337, 19.43], [4.664, 1.812, 15.05], [8.881, 4.032, 16.541], [1.614, 6.038, 18.0], [10.358, 4.518, 15.284], [3.757, 2.445, 13.268], [5.561, 7.137, 14.753], [4.023, 5.996, 14.677], [2.494, 9.517, 13.619]]}, "run_times": ["melt and quench of 2 cells with the learned potential PET-MAD, 64 runs (168 atoms): 2,465 to 4,937 s each on 4 vCPUs (AMD EPYC, Intel Xeon).", "r²SCAN relaxation, 128 runs (168 atoms): 427 to 2,432 s each on 16 vCPUs (AMD EPYC, Intel Xeon).", "HSE06 single point, 4 runs (168 atoms): 837 to 1,033 s each on 16 vCPUs (AMD EPYC)."]}